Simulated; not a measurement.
{"formula": "Sr2ThZrN4", "space_group": "P2/m", "property": "relaxed structure and formation energy", "method": {"name": "r²SCAN", "program": "our DFT code", "known_error": "On compounds other than oxides and halides in our tests, it missed measured formation enthalpies by 0.06 eV per atom and volumes by 1.6% on average. Its competing phases and elements may have used any of our builds. Put on one zero, their energies agreed within 0.13 meV per atom in nine of ten, but about one magnetic run in fifty ended in another state."}, "notes": ["A learned potential took the relaxation's first steps, and DFT finished it. No distortion of lower symmetry was looked for, except any that an order of spins or orbitals brings, so the crystal may be unstable against one.", "The values with spin–orbit coupling rest on a further run, with no atom moved. All the others leave it out. In our tests on ThN and ThTe, the coupling raised the formation energy by 0.01 eV per atom in our DFT code, but by 0.06 and 0.03 in VASP.", "The hull is built from a list of measured and predicted phases of these elements, in the same method. Most of those were relaxed by a learned potential and then loosely by DFT, which in a few left the potential's cell as it was.", "In our tests the cohesive energies of 22 transition metals missed by 0.4 eV per atom on average, and a compound carries its elements' errors in proportion.", "In our tests the cohesive energies of Th to Cm missed by up to 1 eV per atom.", "A label such as Sr1 counts that element's sites, in the structure's order.", "The formation energy is relative to fcc Sr (ferromagnetic in r²SCAN, unlike the real metal; the moments lower that metal by about 8 meV per Sr atom), fcc Th, ω-Zr (lower in r²SCAN than its usual form) and N₂ molecules.", "Our list of phases has no other structure of this formula, so none was compared.", "Thorium has no stable isotope, so this crystal is radioactive.", "Its two gaps alone don't show whether spin–orbit coupling has inverted the bands.", "With spin–orbit coupling a gap in r²SCAN is usually too narrow, unless the bands are inverted, so it needn't be nearer the real one than the gap without."], "caution": "Some of these results are doubtful; see the notes after them.", "values": {"formation_energy_eV_per_atom": -1.497, "energy_above_hull_meV_per_atom": 51, "cohesive_energy_eV_per_atom": 5.79, "band_gap_eV": 0.43, "gap_is_direct": true, "least_direct_gap_eV": 0.43, "density_g_per_cm3": 7.01, "volume_Å3_per_atom": 16.41, "magnetic_order": "none", "formation_energy_with_spin_orbit_eV_per_atom": -1.5, "band_gap_with_spin_orbit_eV": 0.25, "least_direct_gap_with_spin_orbit_eV": 0.25, "dimensions_of_bonding": 3, "is_polar": false, "nearest_neighbours_Å": {"Zr–N": 2.28, "Th–N": 2.45, "Sr–N": 2.65}, "neighbours": {"Sr1": "6 N (4 at 2.74 and 2 at 2.80 Å) [SrN₆ octahedron, angles 81 to 99°]", "Sr2": "6 N (2 at 2.65 and 4 at 2.67 Å) [SrN₆ octahedron, angles 79 to 101°]", "Th": "6 N at 2.45 Å, 4 Zr at 3.56 Å and 2 Th at 3.56 Å [ThN₆ octahedron, angles 81 to 99°]", "Zr": "6 N (2 at 2.28 and 4 at 2.37 Å), 4 Th at 3.56 Å and 2 Zr at 3.56 Å [ZrN₆ octahedron, angles 82 to 98°]", "N1": "1 Zr at 2.28 Å, 2 Th at 2.45 Å and 3 Sr (2 at 2.67 and 1 at 2.80 Å)", "N2": "2 Zr at 2.37 Å, 1 Th at 2.45 Å and 3 Sr (1 at 2.65 and 2 at 2.74 Å)"}, "shortest_distances_of_other_pairs_Å": {"Sr–Sr": 3.56, "Sr–Th": 3.63, "Sr–Zr": 3.63}, "lowest_mixture_of_other_formulas": [{"formula": "SrThN2", "space_group": "R-3m", "share_of_atoms": 0.5, "formation_energy_eV_per_atom": -1.535, "structure_is_by_analogy": true}, {"formula": "SrZrN2", "space_group": "P4/nmm", "share_of_atoms": 0.5, "formation_energy_eV_per_atom": -1.563, "structure_is_from": "the Materials Project"}], "energy_above_that_mixture_meV_per_atom": 51}, "structure": {"cell": {"a": 6.159, "b": 3.559, "c": 6.326, "beta": 108.79}, "sites": [["Sr", "1a", 0, 0, 0], ["Sr", "1e", 0.5, 0.5, 0], ["Th", "1f", 0, 0.5, 0.5], ["Zr", "1g", 0.5, 0, 0.5], ["N", "2m", 0.2553, 0, 0.7046], ["N", "2n", 0.2763, 0.5, 0.2946]], "relaxed_in": "r²SCAN", "before_relaxation": {"source": "a calculated one from the Alexandria database", "space_group": "P2/m", "cell": {"a": 6.185, "b": 3.576, "c": 6.353, "beta": 108.77}, "sites": [["Sr", "1a", 0, 0, 0], ["Sr", "1e", 0.5, 0.5, 0], ["Th", "1f", 0, 0.5, 0.5], ["Zr", "1g", 0.5, 0, 0.5], ["N", "2m", 0.2535, 0, 0.7047], ["N", "2n", 0.2753, 0.5, 0.2944]]}}, "notes_on_the_results": {"notes": ["With a gap as narrow as this crystal's, r²SCAN can put the wrong valley lowest, as it does in Ge.", "Through its 6 N, Sr1 shares edges with 6 Sr, 4 Th and 2 Zr, and corners with 6 Zr. Through its 6 N, Sr2 shares edges with 6 Sr, 2 Th and 4 Zr, and corners with 6 Th. Through its 6 N, Th shares edges with 6 Sr, 2 Th and 4 Zr, and corners with 6 Sr. Through its 6 N, Zr shares edges with 6 Sr, 4 Th and 2 Zr, and corners with 6 Sr.", "No moments survive from a start with parallel spins.", "The band gap is direct, at the zone-boundary point k = (0.5, 0.5, −0.5). Here k is in the reciprocal axes of the conventional cell.", "In r²SCAN, a gap as narrow as this crystal's is often half the real one, or less."]}, "run_times": {"relaxation_and_ground_state": ["The learned potential PET-MAD, first guess at the structure, which DFT may not use (8 atoms): 13 s on 4 vCPUs (Intel Xeon).", "Our DFT code, r²SCAN single point, 4 runs (8 atoms): from 7 s (100 k-points) to 23 s (288 k-points) on 4 vCPUs (Intel Xeon), summing to 63 s.", "Our DFT code, r²SCAN relaxation (8 atoms, 128 k-points, 5 steps): 26 s on 4 vCPUs (Intel Xeon).", "Our DFT code, r²SCAN single point with band energies (8 atoms, 168 k-points, bands at 266 k-points): 15 s on 16 vCPUs (Intel Xeon).", "Our DFT code, r²SCAN single point with band energies (8 atoms, 168 k-points, bands at 21 k-points): 11 s on 4 vCPUs (Intel Xeon).", "Our DFT code, r²SCAN+SOC single point with band energies, 2 runs (8 atoms, 100 k-points): 15 s (bands at 12 k-points) and 16 s (with a search for the band edges over many further k-points) on 16 vCPUs (Intel Xeon).", "Together these used 20 vCPU-minutes."]}}